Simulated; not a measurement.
{"material": "amorphous P₀.₇Mg₀.₃O₂.₀₅ on Si", "family": "amorphous insulators on silicon, germanium and other cubic channels", "design": {"channel": "Si", "host": "P", "guest": "Mg", "share": 0.3, "nitrogen": 0}, "what": "one cell of amorphous P₀.₇Mg₀.₃O₂.₀₅", "formula": "Mg11O76P26", "method": "Quenched from the melt with the learned potential PET-MAD, which also gave the vibrations, and relaxed with its cell in r²SCAN (our DFT code). The gap with vibrations is from one snapshot, so its difference from the gap at rest is noisy. A gap is at Γ. It passes over one filled level for every 20 anions, and up to as many empty ones that are spread over fewer than ten atoms. The optical permittivity is from r²SCAN in VASP.", "check_against_measurements": {"summary": "This method failed its check, against internal photoemission from one group on 12 channels and photoemission from seven groups on silicon. Between channels, a change in the insulator's conduction edge over the channel's valence edge was 0.68 eV off (root mean square), where 0.5 was allowed and predicting no change gives 0.70. A change of insulator was 0.69 eV off for electrons, against 0.64, and 0.87 for holes, against 0.92. Without silica, both were about twice as far off as predicting no change. Against internal photoemission, the conduction edges of insulators other than silica lay 0.5 eV too low on silicon, on average, and 0.5 eV too high on germanium. Barriers for holes were 0.7 eV too high on average, and Al₂O₃'s and HfO₂'s on silicon 0.9 to 2.3 eV too high. Nine of the alloy channels weren't compared, SiGe among them. The channel's gap, which the barrier for electrons subtracts, is unchecked, as are the density, the permittivity and the bonds.", "properties": {}}, "caveats": ["By our own rule, a cell is partly crystallised if its cations' strongest Bragg peak is over half a perfect crystal's. Glassy ones have 0.15 to 0.4 of it, and some lie between.", "The hybrid's gaps of these glasses can miss those of real films by about 2 eV either way. Silica's is 9.9 eV against a measured 8.9 (Afanas'ev and Stesmans, 2000)."], "quench_ps": 13.8, "partly_crystallised": false, "density_g_cm3": 1.888, "optical_permittivity_zz": 1.91, "gap_ev": {"r2scan": 5.131, "hse06": 6.215, "dielectric_dependent_pbe0": 9.845, "dielectric_dependent_pbe0_with_vibrations": 9.424}, "cations": {"Mg": {"anions_around": 4.364, "median_bond_angstrom": 1.983}, "P": {"anions_around": 4.0, "median_bond_angstrom": 1.555}}, "largest_force_left_ev_angstrom": 0.036, "structure_from_learned_potential": {"lattice_angstrom": [[12.833, 0.0, 0.0], [0.0, 12.833, 0.0], [0.0, 0.0, 12.833]], "sites_fractional": [["O", 0.1313, 0.9889, 0.1714], ["Mg", 0.7088, 0.2929, 0.2855], ["Mg", 0.1998, 0.2008, 0.6061], ["Mg", 0.7809, 0.8379, 0.0038], ["P", 0.0712, 0.6951, 0.0787], ["O", 0.2951, 0.4651, 0.3446], ["O", 0.8192, 0.98, 0.9805], ["O", 0.3652, 0.4999, 0.0986], ["P", 0.2121, 0.2965, 0.1679], ["O", 0.9591, 0.9069, 0.8168], ["O", 0.0474, 0.7525, 0.1844], ["O", 0.5815, 0.2397, 0.3594], ["P", 0.9663, 0.6913, 0.9282], ["O", 0.0408, 0.032, 0.724], ["O", 0.4085, 0.3156, 0.4127], ["O", 0.1919, 0.4081, 0.9413], ["O", 0.6057, 0.2527, 0.951], ["O", 0.2886, 0.8466, 0.889], ["O", 0.4606, 0.7566, 0.0394], ["Mg", 0.1195, 0.4787, 0.3175], ["O", 0.3054, 0.8953, 0.158], ["P", 0.469, 0.9189, 0.5119], ["Mg", 0.687, 0.5602, 0.0724], ["P", 0.9508, 0.9382, 0.6907], ["O", 0.5856, 0.9799, 0.1862], ["O", 0.0521, 0.1735, 0.3752], ["O", 0.9786, 0.6228, 0.0426], ["O", 0.2171, 0.8012, 0.5579], ["O", 0.6831, 0.4255, 0.0019], ["Mg", 0.5312, 0.11, 0.6795], ["O", 0.2369, 0.1309, 0.7409], ["P", 0.3603, 0.8443, 0.7975], ["P", 0.9138, 0.4086, 0.328], ["O", 0.1582, 0.6381, 0.3], ["O", 0.2687, 0.0186, 0.3085], ["O", 0.9363, 0.0322, 0.2974], ["O", 0.3048, 0.2946, 0.6748], ["P", 0.4673, 0.4613, 0.1345], ["O", 0.5136, 0.9833, 0.5965], ["P", 0.2193, 0.9354, 0.2236], ["O", 0.6614, 0.2837, 0.1401], ["P", 0.5635, 0.9817, 0.0725], ["O", 0.4722, 0.8605, 0.8109], ["P", 0.0487, 0.2819, 0.4478], ["P", 0.4896, 0.2189, 0.4256], ["O", 0.1332, 0.216, 0.9569], ["O", 0.5557, 0.5345, 0.1452], ["O", 0.7477, 0.9877, 0.3627], ["O", 0.6295, 0.0731, 0.0208], ["P", 0.6228, 0.3356, 0.0443], ["P", 0.6572, 0.145, 0.9258], ["O", 0.1744, 0.6432, 0.0788], ["O", 0.7914, 0.8145, 0.1501], ["O", 0.0056, 0.8566, 0.6294], ["O", 0.1727, 0.4079, 0.174], ["O", 0.9374, 0.3248, 0.4322], ["P", 0.02, 0.0124, 0.8436], ["O", 0.0316, 0.7679, 0.3829], ["O", 0.8503, 0.9813, 0.661], ["O", 0.0656, 0.2422, 0.5563], ["O", 0.4311, 0.1703, 0.7664], ["O", 0.7759, 0.1681, 0.9487], ["O", 0.6318, 0.1078, 0.8206], ["O", 0.5025, 0.367, 0.0598], ["O", 0.3609, 0.9696, 0.4699], ["O", 0.7577, 0.6243, 0.187], ["O", 0.7955, 0.4071, 0.3283], ["O", 0.1322, 0.3493, 0.4032], ["P", 0.5748, 0.7604, 0.0553], ["P", 0.7325, 0.7349, 0.2148], ["P", 0.3216, 0.0662, 0.4068], ["O", 0.9702, 0.5074, 0.3615], ["O", 0.5331, 0.8896, 0.4213], ["O", 0.0505, 0.7753, 0.9879], ["O", 0.302, 0.2849, 0.2557], ["O", 0.9309, 0.0952, 0.8685], ["O", 0.066, 0.9911, 0.4484], ["Mg", 0.0788, 0.8473, 0.5024], ["P", 0.2183, 0.2946, 0.9511], ["P", 0.3213, 0.2125, 0.7584], ["P", 0.3093, 0.8155, 0.6245], ["O", 0.3314, 0.7406, 0.7194], ["O", 0.5021, 0.193, 0.5374], ["O", 0.4566, 0.4025, 0.2463], ["O", 0.3116, 0.9147, 0.6983], ["O", 0.9679, 0.3601, 0.2372], ["O", 0.8599, 0.7374, 0.9286], ["O", 0.6179, 0.8782, 0.0207], ["O", 0.604, 0.7548, 0.1736], ["O", 0.012, 0.6384, 0.8398], ["O", 0.2803, 0.287, 0.0642], ["P", 0.867, 0.0855, 0.9753], ["Mg", 0.3604, 0.8695, 0.0216], ["Mg", 0.0886, 0.1092, 0.0664], ["P", 0.3594, 0.3754, 0.3174], ["O", 0.0955, 0.0078, 0.9295], ["O", 0.7906, 0.1686, 0.2942], ["O", 0.7163, 0.7671, 0.3253], ["O", 0.4224, 0.1247, 0.3676], ["O", 0.4555, 0.9888, 0.0324], ["O", 0.1847, 0.8402, 0.2967], ["P", 0.1048, 0.7404, 0.2977], ["Mg", 0.6383, 0.899, 0.3129], ["O", 0.1421, 0.2061, 0.1769], ["O", 0.9334, 0.1222, 0.062], ["Mg", 0.2216, 0.5012, 0.0561], ["O", 0.8887, 0.0944, 0.4554], ["P", 0.9973, 0.0696, 0.3996], ["P", 0.8236, 0.072, 0.3465], ["O", 0.4143, 0.8159, 0.5586], ["O", 0.3081, 0.2644, 0.8749], ["O", 0.2545, 0.1318, 0.4725], ["O", 0.6486, 0.6917, 0.9954]]}, "structure_after_r2scan": {"lattice_angstrom": [[13.219, -0.677, -0.469], [-0.677, 12.498, 0.135], [-0.469, 0.135, 12.236]], "sites_fractional": [["O", 0.1284, 0.9826, 0.1531], ["Mg", 0.7236, 0.3143, 0.2925], ["Mg", 0.2151, 0.2078, 0.5857], ["Mg", 0.7788, 0.8299, 0.0026], ["P", 0.0654, 0.6604, 0.0749], ["O", 0.3287, 0.4768, 0.3367], ["O", 0.7899, 0.9797, 0.9641], ["O", 0.3855, 0.5058, 0.0721], ["P", 0.2229, 0.2939, 0.1628], ["O", 0.9137, 0.8818, 0.8139], ["O", 0.0599, 0.7264, 0.1804], ["O", 0.5955, 0.2649, 0.3679], ["P", 0.9227, 0.642, 0.9473], ["O", 0.0003, 0.0033, 0.7057], ["O", 0.4331, 0.331, 0.4163], ["O", 0.2138, 0.4009, 0.9146], ["O", 0.6305, 0.2807, 0.9373], ["O", 0.2833, 0.8424, 0.8995], ["O", 0.4621, 0.7633, 0.0678], ["Mg", 0.1683, 0.4853, 0.3053], ["O", 0.2855, 0.8807, 0.1541], ["P", 0.4559, 0.9124, 0.5097], ["Mg", 0.7103, 0.5984, 0.0783], ["P", 0.9182, 0.8902, 0.6771], ["O", 0.6015, 0.0124, 0.2124], ["O", 0.0444, 0.1611, 0.3739], ["O", 0.9702, 0.5734, 0.0554], ["O", 0.1974, 0.7951, 0.5596], ["O", 0.7016, 0.4603, 0.0066], ["Mg", 0.5269, 0.1103, 0.6857], ["O", 0.2299, 0.124, 0.7248], ["P", 0.3526, 0.8421, 0.809], ["P", 0.9389, 0.4024, 0.2806], ["O", 0.1924, 0.6494, 0.3112], ["O", 0.278, 0.0311, 0.2863], ["O", 0.8865, 0.0298, 0.3272], ["O", 0.3334, 0.2855, 0.6682], ["P", 0.4852, 0.4743, 0.1167], ["O", 0.5088, 0.9779, 0.5995], ["P", 0.2131, 0.9348, 0.2142], ["O", 0.6662, 0.303, 0.1419], ["P", 0.5653, 0.0092, 0.0946], ["O", 0.4626, 0.8607, 0.8344], ["P", 0.0642, 0.2828, 0.4305], ["P", 0.5067, 0.2346, 0.4316], ["O", 0.1393, 0.2049, 0.9387], ["O", 0.5726, 0.5561, 0.138], ["O", 0.7162, 0.0177, 0.429], ["O", 0.6271, 0.1039, 0.0295], ["P", 0.6383, 0.3615, 0.0397], ["P", 0.6626, 0.165, 0.9249], ["O", 0.1659, 0.6219, 0.0647], ["O", 0.7998, 0.8473, 0.1588], ["O", 0.9829, 0.8101, 0.6389], ["O", 0.1943, 0.4085, 0.1599], ["O", 0.9664, 0.3366, 0.4061], ["P", 0.9817, 0.9958, 0.8305], ["O", 0.0393, 0.7321, 0.3833], ["O", 0.8212, 0.9115, 0.6223], ["O", 0.084, 0.2554, 0.5495], ["O", 0.4222, 0.1397, 0.775], ["O", 0.7825, 0.1785, 0.944], ["O", 0.6285, 0.1208, 0.8169], ["O", 0.52, 0.3835, 0.0408], ["O", 0.3578, 0.9702, 0.4606], ["O", 0.7601, 0.6559, 0.2208], ["O", 0.8325, 0.4298, 0.2998], ["O", 0.1541, 0.3403, 0.3788], ["P", 0.5746, 0.786, 0.0788], ["P", 0.7472, 0.771, 0.2393], ["P", 0.3302, 0.0737, 0.3966], ["O", 0.0214, 0.4978, 0.2871], ["O", 0.5115, 0.8778, 0.4191], ["O", 0.0237, 0.7329, 0.9771], ["O", 0.3126, 0.2871, 0.2585], ["O", 0.9073, 0.0855, 0.846], ["O", 0.0364, 0.9746, 0.4585], ["Mg", 0.0556, 0.8243, 0.5089], ["P", 0.23, 0.2853, 0.9369], ["P", 0.3273, 0.196, 0.7545], ["P", 0.2941, 0.8102, 0.6266], ["O", 0.3151, 0.7343, 0.7287], ["O", 0.518, 0.2046, 0.5491], ["O", 0.4705, 0.4093, 0.2329], ["O", 0.3122, 0.9136, 0.7005], ["O", 0.947, 0.3231, 0.1952], ["O", 0.8296, 0.6867, 0.9858], ["O", 0.6053, 0.9085, 0.0399], ["O", 0.6161, 0.7828, 0.2022], ["O", 0.9215, 0.592, 0.842], ["O", 0.288, 0.2828, 0.0603], ["P", 0.8557, 0.0836, 0.962], ["Mg", 0.3681, 0.8735, 0.0352], ["Mg", 0.0829, 0.1018, 0.0535], ["P", 0.3826, 0.3849, 0.312], ["O", 0.0609, 0.9954, 0.9204], ["O", 0.7886, 0.1928, 0.3437], ["O", 0.7449, 0.8122, 0.3523], ["O", 0.4341, 0.1371, 0.3668], ["O", 0.4549, 0.0091, 0.0622], ["O", 0.1733, 0.8519, 0.3062], ["P", 0.1174, 0.7295, 0.3031], ["Mg", 0.6344, 0.9091, 0.34], ["O", 0.1462, 0.2015, 0.1725], ["O", 0.9347, 0.1118, 0.0504], ["Mg", 0.2411, 0.5015, 0.0328], ["O", 0.8978, 0.1041, 0.4946], ["P", 0.9769, 0.0624, 0.4168], ["P", 0.8048, 0.0892, 0.3966], ["O", 0.3896, 0.8081, 0.5565], ["O", 0.318, 0.2503, 0.873], ["O", 0.2672, 0.1355, 0.4599], ["O", 0.6437, 0.7295, 0.0112]]}, "run_times": ["r²SCAN and HSE06 on the channel's crystal in our DFT code (8 atoms): 26 s on 16 vCPUs (Intel Xeon).", "melt, quench and vibrations of the glass with PET-MAD, 6 runs (113 atoms): 2,626 to 3,773 s each on 4 vCPUs (AMD EPYC).", "r²SCAN relaxation of the glass in our DFT code, 6 runs (113 atoms): 287 to 612 s each on 16 vCPUs (AMD EPYC, Intel Xeon).", "levels of the glass in our DFT code, once with HSE06 and twice with dielectric-dependent PBE0, 6 runs (113 atoms): 266 to 525 s each on 16 vCPUs (AMD EPYC).", "melt and quench of the insulator on the channel with PET-MAD, 10 runs (226 atoms): 773 to 1,288 s each on 16 vCPUs (AMD EPYC, Intel Xeon).", "r²SCAN relaxation of the stack in our DFT code, 10 runs (226 atoms): 145 to 548 s each on 16 vCPUs (AMD EPYC, Intel Xeon)."]}